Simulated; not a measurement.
{"formula": "CuP2", "space_group": "P2_1/c", "property": "the gap and the moments in a hybrid functional", "method": {"name": "a hybrid functional, starting from the crystal as relaxed in r²SCAN", "program": "dft", "settings": {"hybrid": "B3LYP"}, "run_in": "B3LYP", "as_run": ["The DFT code calculated the crystal as relaxed in r²SCAN, with no atom moved, in B3LYP, which has 20% exact exchange at every range, with parameters fitted to molecules."], "in_general": "Bands and any moments are made self-consistent in the hybrid from the ground state's magnetic order, with atoms held and without spin–orbit coupling. The less a crystal screens, the more exact exchange it needs. In our tests against 125 nonmagnetic solids' measured gaps, HSE06 was mostly nearer where PBE0 gave under 5 eV, which averaged 0.5 too wide. PBE0 was nearer above. Beyond 6.5 eV both fell short. The DFT code gives the levels and the moments, and our own scripts find the band edges among them."}, "notes": ["The DFT code calculated the crystal as relaxed in r²SCAN, with no atom moved, in B3LYP, which has 20% exact exchange at every range, with parameters fitted to molecules."], "structure": {"cell": {"a": 5.769, "b": 4.793, "c": 7.506, "beta": 112.53}, "sites": [["Cu", "4e", 0.1459, 0.0398, 0.42], ["P", "4e", 0.2448, 0.7202, 0.6996], ["P", "4e", 0.4072, 0.1164, 0.0807]], "relaxed_in": "r²SCAN", "starting_structure": "a measured one from the Crystallography Open Database"}, "values": {"band_gap_by_B3LYP_in_eV": 2.03}, "notes_on_the_results": {"notes": ["Band gap (B3LYP): 2.03 eV, indirect, from a point near k = (0, 0.36, 0) to a point near k = (0.07, 0, 0.19). The least direct gap is 2.07 eV, at a point near k = (0, 0, 0.19). r²SCAN's own gap is 1.00 eV, from a point near k = (0.02, 0, −0.23) to a point near k = (0.07, 0, 0.19), and its least direct gap is 1.02 eV. Here k is in the reciprocal axes of the conventional cell."]}, "run_times": {"this_calculation": ["B3LYP single point with band energies (12 atoms, 80 k-points, bands at 10 k-points): 81 s on 16 vCPUs (Intel Xeon)."]}}